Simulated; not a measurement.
{"formula": "Sb2Se3", "space_group": "C2/m", "property": "Raman spectrum", "method": {"name": "harmonic modes at Γ, from force constants by displacements in r²SCAN+rVV10, and Born charges and Raman tensors by perturbation theory in r²SCAN, with Placzek's formula for a powder's areas at 532 nm and 300 K, off resonance", "program": "The DFT code, with our own scripts for the modes, their symmetries and their areas", "known_error": "In our tests on 40 insulators, half of 110 measured Raman lines were met within 1.4%, and nine in ten within 7%; the line of largest area was the one that is measured strongest in 8 of 10 crystals (whose spectra we took from memory), and no efficiency was set against a measured one."}, "notes": ["Strongest means of largest area. Widths aren't calculated, and a narrow line may stand taller.", "Only a few kinds of bond are examined in naming a mode's motion, so it may also stretch others.", "The values leave out spin–orbit coupling.", "The remaining notes are on the crystal's structure and ground state.", "Without spin–orbit coupling, a narrow gap in r²SCAN+rVV10 of a compound of Sb, Te, Hg or Tl can be too wide as well as too narrow."], "caution": "Some of these results are doubtful; see the notes after them.", "values": {"lines_allowed_by_symmetry": 15, "strongest_line_cm-1": 182, "strongest_line_percent_of_area": 35, "strongest_line_efficiency_1e-9_per_cm_per_sr": 170000, "total_efficiency_1e-9_per_cm_per_sr": 490000, "lines": [{"frequency_cm-1": 46, "symmetry": "Bg", "area_percent_of_strongest": null, "kinetic_energy_and_motion": "Sb 83%, Se 17%"}, {"frequency_cm-1": 47, "symmetry": "Ag", "area_percent_of_strongest": null, "kinetic_energy_and_motion": "Sb 63%, Se 37%"}, {"frequency_cm-1": 54, "symmetry": "Ag", "area_percent_of_strongest": 32, "kinetic_energy_and_motion": "Se 65%, Sb 35%"}, {"frequency_cm-1": 68, "symmetry": "Bg", "area_percent_of_strongest": 7, "kinetic_energy_and_motion": "Sb 70%, Se 30%"}, {"frequency_cm-1": 69, "symmetry": "Ag", "area_percent_of_strongest": 7, "kinetic_energy_and_motion": "Sb 67%, Se 33%"}, {"frequency_cm-1": 90, "symmetry": "Ag", "area_percent_of_strongest": 11, "kinetic_energy_and_motion": "Se 52%, Sb 48%"}, {"frequency_cm-1": 99, "symmetry": "Bg", "area_percent_of_strongest": 13, "kinetic_energy_and_motion": "Se 74%, Sb 26%; stretches Sb–Se"}, {"frequency_cm-1": 105, "symmetry": "Ag", "area_percent_of_strongest": "<1", "kinetic_energy_and_motion": "Se 57%, Sb 43%"}, {"frequency_cm-1": 132, "symmetry": "Bg", "area_percent_of_strongest": 50, "kinetic_energy_and_motion": "Se 84%, Sb 16%; stretches Sb–Se"}, {"frequency_cm-1": 135, "symmetry": "Ag", "area_percent_of_strongest": 2, "kinetic_energy_and_motion": "Se 95%"}, {"frequency_cm-1": 137, "symmetry": "Bg", "area_percent_of_strongest": 26, "kinetic_energy_and_motion": "Se 96%"}, {"frequency_cm-1": 157, "symmetry": "Ag", "area_percent_of_strongest": 3, "kinetic_energy_and_motion": "Se 92%; stretches Sb–Se"}, {"frequency_cm-1": 182, "symmetry": "Ag", "area_percent_of_strongest": 100, "kinetic_energy_and_motion": "Se 69%, Sb 31%"}, {"frequency_cm-1": 187, "symmetry": "Ag", "area_percent_of_strongest": 25, "kinetic_energy_and_motion": "Sb 52%, Se 48%; stretches Sb–Se"}, {"frequency_cm-1": 199, "symmetry": "Ag", "area_percent_of_strongest": 11, "kinetic_energy_and_motion": "Se 50%, Sb 50%; stretches Sb–Se"}], "optical_modes_by_where_symmetry_allows_them": {"Raman": "10Ag + 5Bg", "infrared": "4Au + 8Bu"}, "mean_electronic_permittivity": 17.73}, "measured": ["Measured on Sb2Se3 (Sb2S3 type, Pnma): electronic permittivity 15.1 (single crystal, along c, 90 K, infrared reflectivity).", "Measured on Sb2Se3 (Sb2S3 type, Pnma): electronic permittivity 15.1 (single crystal, along c, 300 K, infrared reflectivity)."], "structure": {"cell": {"a": 14.096, "b": 4, "c": 9.913, "beta": 96.68}, "sites": [["Sb", "4i", 0.1142, 0, 0.4524], ["Sb", "4i", 0.3044, 0, 0.8632], ["Se", "4i", 0.1245, 0, 0.9616], ["Se", "4i", 0.2761, 0, 0.3452], ["Se", "4i", 0.4689, 0, 0.7088]], "relaxed_in": "r²SCAN+rVV10", "starting_structure": "a guess, made by putting other elements into another crystal's structure, and relaxing or resizing it with learned potentials"}, "ground_state": {"method": "r²SCAN+rVV10", "program": "dft", "energy_above_hull_meV_per_atom": 16, "magnetic_order": "none"}, "notes_on_the_results": {"notes": ["Its lines under 50 cm⁻¹ aren't counted among the strongest, in the shares or in the efficiencies. They lie close to the laser's own line, and their areas go nearly as the inverse square of an unsure frequency. As calculated, and in percent of the strongest line above 50 cm⁻¹, those areas are 50 at 46 and under 1 at 47 cm⁻¹.", "In the vibration at 182 cm⁻¹, with the largest move of an atom taken as 0.1 Å, the first-order changes of length include −0.03 to +0.15 Å for Sb–Se (2.63 to 3.11 Å long, and changing most at 2.63).", "For the three strongest lines above 50 cm⁻¹, the sites with at least 15% of the kinetic energy are: Se2 (40%), Sb1 (30%) and Se3 (29%) in the Ag line at 182 cm⁻¹; Se3 (59%) and Se2 (25%) in the Bg line at 132 cm⁻¹; Sb1 (32%), Se1 (31%) and Se3 (23%) in the Ag line at 54 cm⁻¹. An element's sites are numbered in the structure's order.", "With a least direct gap of only 0.71 eV in r²SCAN+rVV10, the Raman strengths are rough, and in our test a gap of 1.2 eV gave ZnO the wrong strongest line. They grow fast as a gap narrows, so any error in the gap shows in them, and a laser of 2.33 eV that is near the real gap, or above it, gives other strengths, by resonance.", "A separate calculation of its harmonic spectrum, by frozen waves, found no imaginary mode at its own wavevectors.", "The remaining notes are on the crystal's structure and ground state.", "The crystal lies 16 meV per atom above another structure of this formula, a measured one (COD 1537807) in space group Pnma, whose strongest bonds, judged by their lengths, form chains."]}, "run_times": {"this_property": ["r²SCAN+rVV10 finite-difference Γ-point phonons with their ground state (10 atoms, 144 k-points): 2.5 min on 16 vCPUs (AMD EPYC).", "r²SCAN DFPT permittivity and Born charges with their ground state (10 atoms, 144 k-points, further k-points of its own for the field's response): 1.7 min on 16 vCPUs (AMD EPYC).", "r²SCAN DFPT Raman tensors and χ⁽²⁾ with their ground state (10 atoms, 108 k-points, 500-point k-mesh for the density and further k-points of its own for the field's response): 19 min on 16 vCPUs (AMD EPYC).", "Together these used 6.3 vCPU-hours."]}}